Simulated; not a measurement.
{"formula": "Rb3Al2Bi3", "space_group": "Cmcm", "property": "refractive index and optical absorption", "method": {"name": "r²SCAN+rVV10 by independent particles, moved to HSE06's gap, without excitons, local fields, phonons or spin–orbit coupling", "program": "dft", "known_error": "In our tests on 54 crystals with direct gaps over 1.2 eV, it missed the refractive index measured below the gap by 3% on average, while Abbe numbers were about a quarter too high, and absorption near the edge was often only half the measured."}, "notes": ["If p, d or f levels of Bi form a band edge, spin–orbit coupling mixes them, which can brighten a weak or forbidden transition, though not one that parity forbids, and can shrink the spread between polarisations.", "The onsets share the error of HSE06's gap. In our tests on 56 compounds of Tl, Pb or Bi, HSE06 without spin–orbit coupling missed the measured gap by 0.5 eV on average, and was usually too wide.", "Coordinates of k are in the reciprocal axes of the conventional cell.", "The remaining notes are on the crystal's structure and ground state.", "The ground state's two gaps alone don't show whether spin–orbit coupling has inverted the bands.", "Without spin–orbit coupling, the gap in r²SCAN+rVV10 of a compound of Pb, Bi or Po can be far wider than the real one, as it is in PbTe and Bi₂Te₃.", "With spin–orbit coupling a gap in r²SCAN+rVV10 is usually too narrow, unless the bands are inverted, so it needn't be nearer the real one than the gap without."], "caution": "Some of these results are doubtful; see the notes after them.", "structure": {"cell": {"a": 21.834, "b": 8.144, "c": 6.974}, "sites": [["Rb", "4c", 0, 0.141, 0.25], ["Rb", "8g", 0.1777, 0.8221, 0.25], ["Al", "8e", 0.4197, 0, 0], ["Bi", "4c", 0, 0.6878, 0.25], ["Bi", "8g", 0.1505, 0.32, 0.25]], "relaxed_in": "r²SCAN+rVV10", "starting_structure": "a guess, made by putting other elements into another crystal's structure, and relaxing or resizing it with learned potentials"}, "values": {"refractive_index_at_long_wavelengths": 3.13, "electronic_permittivity": 9.81, "refractive_index_at_589_nm": 4.13, "refractive_index_at_589_nm_by_polarisation": {"along a": 3.6, "along b": 3.41, "along c": 5.19}, "birefringence_at_long_wavelengths": 0.798, "birefringence_at_589_nm": 1.785, "abbe_number": null, "onset_of_direct_absorption_at_1_per_μm_eV": 0.88, "onset_above_band_gap_eV": 0.03, "onset_of_direct_absorption_at_10_per_μm_eV": 1.83, "direct_absorption_at_589_nm_per_μm": 25, "efficiency_of_an_ideal_solar_cell_0.5_μm_thick_by_direct_absorption_percent": 26.7}, "ground_state": {"method": "r²SCAN+rVV10", "program": "dft", "energy_above_hull_meV_per_atom": 0, "magnetic_order": "none"}, "notes_on_the_results": {"notes": ["Every transition is moved up by 0.22 eV, which makes the least direct gap 0.85 eV, as in HSE06. That is also its band gap.", "The transition across r²SCAN+rVV10's least direct gap, at the zone-boundary point k = (1, 0, 0), is weak: its Kane energy 2|p|²/m is 0.91 eV, as a mean over polarisations (0.00 along a, 0.00 along b and 2.7 along c). The first transition at that point whose mean Kane energy is 1 eV or more lies 1.72 eV higher.", "Some polarisation reaches 1 per μm at 0.85 eV, and at 1.52 eV all of them do, a spread of 0.66 eV. By axis, it is first reached at 1.35 eV along a, 1.52 eV along b and 0.85 eV along c.", "Up to 8 eV, the mean ε₂, smoothed by 0.1 eV, has peaks of 2.8 at 1.3 eV, 10 at 2.4 eV and 12 at 3.9 eV.", "Light of 589 nm lies above the direct gap, so the index there is the real part of a complex one, which we haven't tested and which can change fast with the wavelength. The mean index doesn't rise from 656 nm to 486, where it is 3.70 and 3.10, so it has no Abbe number.", "Sunlight (AM1.5G) offers 52.3 mA/cm² above the band gap of 0.85 eV, of which a film 500 nm thick on a mirror, with no reflection at its front, absorbs 51.1. With only the radiative loss of a perfect absorber with that gap, a film's efficiency would be 26.7%.", "Spin–orbit coupling, which is left out, narrows the least direct gap by 0.07 eV, and may move the onsets by as much.", "Spin–orbit coupling may invert these bands, which would make this spectrum's edge false."]}, "run_times": {"this_property": ["HSE06 single point with band energies (16 atoms, 32 k-points, bands at 4 k-points): 31 s on 32 vCPUs (Intel Xeon).", "r²SCAN+rVV10 single point with independent-particle optics (16 atoms, 75 k-points, 182 bands, k·p interpolation between the k-points): 33 s on 16 vCPUs (Intel Xeon).", "r²SCAN+rVV10 single point with independent-particle optics (16 atoms, 75 k-points, 1 k-point for the optics, 28 empty bands): 16 s on 16 vCPUs (AMD EPYC).", "Together these used 30 vCPU-minutes."]}}